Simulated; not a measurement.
{"formula": "Mn2Sc2O7", "space_group": "Fd-3m", "property": "surface energy and band edges", "of": {"face": "(1 1 1)", "terminations": ["half a plane of O, with O at 0.22 Å beneath it as cut", "half a plane of O, with 3 O at 1.38 Å and Mn3Sc at 1.86 Å beneath it as cut"]}, "method": {"name": "r²SCAN+U (U = 1.7 eV on Mn) on a slab, with HSE06 for the band edges that are marked so", "program": "dft"}, "notes": ["The cut leaves half of one plane on each side, and a face that ends in a whole plane can have very different values.", "The cut breaks 17.6 Sc–O (2.08 to 2.32 Å) and 7.5 Mn–O (1.88 Å) bonds per nm², for the two new faces together.", "The slab's two sides differ, so its energy and stress are their means, and any pair of numbers is in the order of the terminations.", "With a U, the d or f electrons at a face may have several states, and no other was sought.", "The slab is bare and stoichiometric. A learned potential (PET-OMat) chose its cut and starting positions, from which r²SCAN+U relaxed it, with its middle held.", "The remaining notes are on the crystal's structure and ground state.", "In our tests on oxides, the gap in r²SCAN with a U missed measured ones by 0.5 eV on average, and was about as often too wide as too narrow.", "r²SCAN+U can choose the wrong magnetic order, or give one to a crystal that really has none."], "caution": "Some of these results are doubtful; see the notes after them.", "values": {"mean_surface_energy_J_per_m2": null, "ionisation_energy_eV": null, "electron_affinity_eV": null}, "structure": {"origin_choice": 2, "cell": {"a": 9.59}, "sites": [["Mn", "16c", 0, 0, 0], ["Sc", "16d", 0.5, 0.5, 0.5], ["O", "8b", 0.375, 0.375, 0.375], ["O", "48f", 0.3351, 0.125, 0.125]], "relaxed_in": "r²SCAN+U (U = 1.7 eV on Mn)", "starting_structure": "a calculated one from the Materials Project", "slab": {"atoms": 132, "thickness_A": 16.6, "surface_cell": {"a": 6.78, "b": 11.74, "gamma": 90.0}}}, "ground_state": {"method": "r²SCAN+U", "program": "dft", "energy_above_hull_meV_per_atom": 0, "magnetic_order": "ferromagnetic"}, "notes_on_the_results": {"notes": ["The slab, or the cell that it's set against, may not have kept the crystal's state of spins and orbitals. So its figures are unreliable, and none is given as a value."], "on_the_method": {"known_error": "None applies, since it gives no value."}}, "run_times": {"this_property": ["The learned potential PET-OMat, first guess at the structure, which DFT may not use (22 atoms): 8 s on 4 vCPUs (AMD EPYC).", "The learned potential PET-OMat, screening and relaxations of candidate slabs, 5 runs: from 9 s (at most 96 atoms) to 6.1 min (at most 96 atoms, 4 faces) on 16 vCPUs, summing to 14 min.", "r²SCAN+U single point, 21 runs (spin-polarised): from 19 s (44 atoms, 30 k-points) to 9.3 min (176 atoms, 9 k-points, cell with vacuum) on 16 vCPUs (AMD EPYC), summing to 66 min.", "r²SCAN+U single point, 2 runs (22 atoms, spin-polarised): 19 s (45 k-points) and 33 s (72 k-points) on 4 vCPUs (AMD EPYC).", "r²SCAN+U single point, 3 runs (176 atoms, 32 k-points, spin-polarised, cell with vacuum): 15 to 17 min each on 32 vCPUs (AMD EPYC), summing to 47 min.", "r²SCAN+U relaxation in a fixed cell, 6 runs (spin-polarised, cell with vacuum): from 1.9 min (88 atoms, 6 k-points, 6 steps) to 14 min (110 atoms, 18 k-points, 7 steps) on 16 vCPUs (AMD EPYC), summing to 36 min.", "r²SCAN+U relaxation in a fixed cell (176 atoms, 18 k-points, spin-polarised, cell with vacuum, 8 steps): 20 min on 32 vCPUs (Intel Xeon).", "r²SCAN+U single point with band energies, 2 runs (132 atoms, spin-polarised, cell with vacuum): 5.2 min (9 k-points, bands at 14 k-points) and 9.2 min (15 k-points, bands at 17 k-points) on 16 vCPUs (AMD EPYC).", "r²SCAN+U single point with band energies (22 atoms, 3×3×3 k-mesh, bands at 1 k-point, spin-polarised): 9 s on 4 vCPUs (AMD EPYC).", "HSE06 single point with band energies (22 atoms, 3×3×3 k-mesh, bands at 1 k-point, spin-polarised): 23 s on 16 vCPUs (AMD EPYC).", "HSE06 single point, 2 runs (88 atoms, spin-polarised, cell with vacuum): 5.1 min (4 k-points) and 12 min (6 k-points) on 16 vCPUs (AMD EPYC).", "HSE06 single point (110 atoms, 9 k-points, spin-polarised, cell with vacuum): 18 min on 32 vCPUs (Intel Xeon).", "Together these used 85 vCPU-hours.", "These runs were for 6 cuts of its faces together."]}}